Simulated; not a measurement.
{"formula": "YCu2O4", "space_group": "C2/c", "property": "magnetic ordering temperature, exchange couplings and magnons", "method": {"name": "r²SCAN fit to collinear orders' energies, with a classical Monte Carlo", "program": "The DFT code and UppASD 6.0.2", "known_error": "On insulators in our tests, it came within a quarter of the measured ordering temperature for 8 of 17, and was mostly too high."}, "notes": ["The couplings are from the energies of collinear orders, with the relaxed crystal held. 20 runs were made, in cells of up to 28 atoms. The k-meshes have 60 to 125 points.", "The Curie–Weiss temperature is much rougher than an ordering temperature, and can have the wrong sign where couplings compete.", "With the same couplings, quantum spins S would have mean-field and Curie–Weiss temperatures (S + 1)/S times as large as these classical ones.", "An element's sites are numbered as they come in the structure.", "The remaining notes are on the crystal's structure and ground state.", "r²SCAN can choose the wrong magnetic order, or give one to a crystal that really has none."], "caution": "Some of these results are doubtful; see the notes after them.", "structure": {"cell": {"a": 7.847, "b": 9.557, "c": 5.601, "beta": 133.7}, "sites": [["Y", "4e", 0, 0.3752, 0.25], ["Cu", "4a", 0, 0, 0], ["Cu", "4c", 0.25, 0.25, 0], ["O", "8f", 0.1536, 0.1785, 0.1951], ["O", "8f", 0.2104, 0.4251, 0.0997]], "relaxed_in": "r²SCAN", "starting_structure": "a calculated one from the Materials Project"}, "values": {"neel_temperature_K": null}, "ground_state": {"method": "r²SCAN", "program": "dft", "energy_above_hull_meV_per_atom": 0, "magnetic_order": "antiferromagnetic"}, "notes_on_the_results": {"notes": ["This fit gave KCuF₃ five times its measured temperature, so with spins on Cu none of the figures below is given as a value.", "They are fitted to E = −Σ J e·e over pairs of unit vectors, so a positive J favours parallel spins. There are 9 couplings, out to 6.3 Å, which take in those of longer bonds. Of the couplings, 3 are too small to tell from none, and taken as none. The fit misses the energies by 0.10 meV per spin, where those energies span 15 meV per spin. The spins are Cu1 1.0 μB, by the orders' net moments.", "The chief couplings in meV, each with the first atom's number of such neighbours and how their spins lie: Cu1–Cu1 −2.76 (2 at 2.80 Å, opposed), +0.97 (4 at 5.56 Å, opposed), +0.24 (2 at 5.68 Å, parallel), +0.65 (2 at 6.18 Å, parallel), +2.47 (2 at 6.26 Å, parallel), −1.42 (2 at 6.26 Å, opposed).", "All of one atom's couplings add up to: Cu1 +11.2 meV. In such a sum each counts as positive where it favours this order. In the model, parallel spins lie 4.5 meV per spin above this order, with the structure held.", "In the model this order is stable against every small turn, so no spiral, canting or other order lies lower.", "In a classical Monte Carlo (UppASD) it orders at 29 K, against 43 K in mean field. The Curie–Weiss temperature is +8.6 K.", "Magnons, by UppASD's linear spin-wave theory without anisotropy: their band is 34 meV wide, and long waves travel at 7.4 km/s in the fastest direction and 4.8 in the slowest.", "The remaining notes are on the crystal's structure and ground state.", "Without a U, the gap in r²SCAN of a compound with moments on an open d shell can be several times too narrow."]}, "run_times": {"this_property": ["r²SCAN single point, 19 runs (spin-polarised): from 12 s (14 atoms, 5×5×5 k-mesh) to 3.2 min (28 atoms, 75 k-points) on 16 vCPUs, summing to 17 min.", "r²SCAN single point (14 atoms, 5×5×5 k-mesh, spin-polarised): 30 s on 4 vCPUs (AMD EPYC).", "UppASD, classical Heisenberg Monte Carlo temperature scan with the model's ground state and spin waves (2 spins and 14 couplings per cell, supercells of some thousands of spins): 23 s on 16 vCPUs (AMD EPYC).", "Together these used 4.6 vCPU-hours."]}}